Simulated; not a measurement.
{"formula": "Sr3SiO", "space_group": "Imma", "property": "large polarons", "method": {"name": "r²SCAN+rVV10, by Fröhlich's model and Feynman's solution of it, from the band masses, the Born charges and the vibrations at Γ, with the response to a field in r²SCAN", "program": "dft", "known_error": "In our tests on six simple semiconductors and halides, the electrons' coupling lay within 20% of the value that follows from measurements in five (listed by Devreese, arXiv:cond-mat/0004497) and was half of it in CuCl (whose measured phonon we took from memory), and holes, edges of d or f bands and compounds of Pb, Bi or Po weren't tested."}, "notes": ["Masses are in electron masses, at the polar phonons' energy from each band edge, and α is the Fröhlich coupling. The model leaves out short-range forces, which can trap a carrier whatever its α.", "The remaining notes are on the crystal's structure and ground state.", "A measured crystal that otherwise matches it is reported with a distortion to a lower symmetry, which the calculated one lacks."], "caution": "Some of these results are doubtful; see the notes after them.", "structure": {"cell": {"a": 7.077, "b": 10.032, "c": 7.121}, "sites": [["Sr", "4e", 0, 0.25, 0.0594], ["Sr", "8g", 0.25, 0.5308, 0.25], ["Si", "4e", 0, 0.25, 0.504], ["O", "4a", 0, 0, 0]], "relaxed_in": "r²SCAN+rVV10", "starting_structure": "a guess, made by putting other elements into another crystal's structure, and relaxing or resizing it with learned potentials"}, "values": {"electron_frohlich_coupling": 0.408, "electron_polaron_binding_meV": 13, "electron_polaron_mass_m_e": 0.18, "hole_frohlich_coupling": 0.399, "hole_polaron_binding_meV": 13, "hole_polaron_mass_m_e": 0.18, "mean_longitudinal_polar_phonon_meV": 32}, "ground_state": {"method": "r²SCAN+rVV10", "program": "dft", "energy_above_hull_meV_per_atom": 0, "magnetic_order": "none"}, "notes_on_the_results": {"notes": ["ε∞ is 12.30 and ε₀ is 29.3, and 1/ε∞ − 1/ε₀, as a mean over directions, is 0.0470. The longitudinal polar modes that screen most lie between 25 and 40 meV.", "Electrons, at Γ: the conductivity mass is 0.16, and α uses ⟨√m⟩² = 0.17, over 2 bands. Summed over the polar modes, α is 0.41, and with a mean phonon of 31 meV the length √(ħ/2mω) is 26.6 Å. The polaron is bound by 12.9 meV, and its mass is 0.18. By direction and band, the masses run from about 0.077 to 0.71 or more, so one mass stands for them only roughly.", "Holes, at Γ: the conductivity mass is 0.16, and α uses ⟨√m⟩² = 0.16. Summed over the polar modes, α is 0.40, and with a mean phonon of 31 meV the length √(ħ/2mω) is 27.2 Å. The polaron is bound by 12.6 meV, and its mass is 0.18. With the band's anisotropy, the coupling adds to the polaron's mass, to first order, as α = 0.47 would in a round band. By direction and band, the masses run from about 0.077 to 0.45 or more, so one mass stands for them only roughly.", "Each band within 0.12 eV of an edge is calculated out to 0.4 Å⁻¹ from it, and interpolated smoothly between the calculated directions. The conductivity mass is from the carriers' mean squared speed in those bands, by Boltzmann's weights. Their kT is set to two fifths of the phonons' energy, so that a parabolic band's current would be carried at that energy.", "For the coupling and the range of masses, a band is taken as a parabola in each direction, which understates α and the polaron's mass where it flattens further out. Where it doesn't reach the phonons' energy, the parabola is fitted where it comes nearest to that, and is rough. In the coupling, a split-off band counts by its Boltzmann factor at 300 K, or is left out if it's over 0.04 eV away and flat in some direction. A polaron's mass is the conductivity mass times the factor that Feynman's whole solution gives for the ellipsoid that best fits its band.", "The lowest vibration at Γ, at 12 cm⁻¹, is too near zero to tell whether the crystal would distort.", "With so narrow a calculated gap, ε∞ and a light band's mass can be far off, and the polarons' values with them.", "The remaining notes are on the crystal's structure and ground state.", "In r²SCAN+rVV10, a gap as narrow as this crystal's is often half the real one, or less."]}, "run_times": {"this_property": ["r²SCAN+rVV10 finite-difference Γ-point phonons with their ground state (10 atoms, 144 k-points): 87 s on 16 vCPUs (AMD EPYC).", "r²SCAN DFPT permittivity and Born charges with their ground state (10 atoms, 144 k-points, 9×9×9 k-mesh for the density and further k-points of its own for the field's response): 1.9 min on 16 vCPUs (AMD EPYC).", "r²SCAN+rVV10 single point with band energies (10 atoms, 108 k-points, bands at 56 k-points): 7 s on 16 vCPUs (AMD EPYC).", "Together these used 55 vCPU-minutes."]}}